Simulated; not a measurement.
{"material": "amorphous SiO₂/largely crystalline HfO₂ with an oxide layer of 75% Ba and 25% Gd", "family": "dipole layers between amorphous silica and largely crystalline hafnia", "design": {"dopant": "Gd", "codopant": "Ba", "share": 75}, "added_cations_1e14_per_cm2": {"Ba": 5.44, "Gd": 1.81}, "method": "Learned potentials made this structure. NEP89 quenched the two films, and PET-MAD relaxed them, and then, with every mass set to 25 u, melted the middle of the stack at 5000 K, held it at 3200 K for 4.5 ps, cooled it to 1400 K in 9 ps and then to 100 K, and relaxed it. r²SCAN in VASP at 420 eV (PAW, Γ point, dipole correction) then relaxed it for up to 12 steps, towards 0.12 eV/Å. Atoms tagged 0 stayed where the potentials put them, and those tagged 2 moved as one body. A threshold shift is the vacuum step of a blank, which is the same stack with a layer of HfO₂, less this stack's. The learned potential is poor for open 4f shells, so it melted Y in place of Gd, and only the DFT relaxation tells the two apart. There Gd is trivalent, with its 4f electrons held in the core, so their levels are left out of the gap. Our DFT code has no PAW file of Eu, Gd or Yb with 4f in the core, so VASP calculated these cells. The undoped ones are our DFT code's.", "check_against_measurements": "This method missed its check: for six elements, differences between mean shifts were 0.32 V off, where 0.25 was allowed and predicting no change gives 0.44. That supports a large change's direction, and not its size. The other quantities are unchecked. No measured shift was compared for Ba. Measured with Gd alone, in other stacks: about −0.35 V from a cap of unknown dose, though +0.11 V without the gate's silicon overlayer (Caraveo-Frescas et al., Applied Physics Letters, 2012).", "limits": "There is no silicon channel, gate metal or fixed charge, and the layer was put at the interface by hand. The potentials have no explicit long-range electrostatics. PET-MAD's energies favour large dipoles more than r²SCAN's do, so it probably exaggerates differences between layers. The slab's free faces can set its gap. The melt's height is fixed by an assumed volume for each oxide, which the added thickness mostly repeats.", "note": "This is one small glass. Its step scatters from glass to glass by 0.6 to 1.2 V, depending on the layer, so only the mean of many is a prediction. A state's shares are of its weight inside VASP's PAW spheres, and another division would give other shares.", "zero_of_the_shifts": "The blank only adds HfO₂ to HfO₂, which should shift nothing, yet its vacuum step lies 0.26 ± 0.05 V from that of the stack with no layer, for an unknown cause. So the zero of these shifts is unsure by about that much, and those from the blank were mostly more negative than the measured ones.", "threshold_shift_of_all_cells_V": {"mean": -1.005, "standard_error": 0.079, "cells": 126, "mean_from_the_stack_with_no_layer": -0.74}, "r2SCAN": {"vacuum_step_hafnia_less_silica_eV": 0.109, "slab_gap_eV": 3.976, "highest_filled_state_shares": {"Si": 0.0, "O": 0.94, "Hf": 0.06, "Gd": 0.0, "Ba": 0.0}, "lowest_empty_state_shares": {"Si": 0.36, "O": 0.55, "Hf": 0.03, "Gd": 0.02, "Ba": 0.04}, "threshold_shift_V": -1.941, "largest_force_left_eV_per_angstrom": 0.206, "dopants": {"Ba": {"effective_coordination_number": 5.67, "oxygen_bond_angstrom": 2.701, "share_of_its_oxygens_on_Si": 0.66, "share_of_its_oxygens_on_Hf": 0.47}, "Gd": {"effective_coordination_number": 5.79, "oxygen_bond_angstrom": 2.277, "share_of_its_oxygens_on_Si": 0.18, "share_of_its_oxygens_on_Hf": 0.73}}, "Si_O_Si_bridges": 43, "oxygens_on_one_Si": 11, "O_O_bonds": 0}, "structure_from_the_learned_potentials": {"cell_angstrom": [10.5, 10.5, 30.0], "elements": "Si O O O O Si O Si O O O O O O O O Si O O O O Si Si O Si Si Si Si O O O O O O O O O Si O O O Si Si O O O Si O Si Si Si Si O O Si O O O O O O O Si Si O O Si Si O Si O O Hf O O O Hf O O Hf O Hf Hf Hf O O O Hf Hf Hf O O O O O O O O O O O Hf O Hf Hf O O O Hf Hf O Hf O Hf O O O O O Hf Hf O O O O O Hf O O O O Hf Hf O Hf O O O O O O O Hf Hf O O O Gd Ba Ba Ba O Ba O Ba O O Ba O O Gd", "tags": "11111001100110100000000001110111011111111100100110011011011010110000000121211111112121121212121212212222112111111121222221222111221221112222122211111111111111111", "positions_angstrom": [[1.724, 10.121, 11.834], [5.676, 3.723, 11.296], [8.822, 9.086, 10.597], [3.078, 4.617, 11.497], [4.143, 10.268, 10.714], [8.188, 0.898, 7.025], [1.486, 5.811, 5.376], [5.041, 8.523, 14.546], [0.882, 5.561, 12.73], [5.612, 6.841, 7.372], [10.018, 4.666, 8.635], [8.301, 3.561, 10.446], [1.043, 7.055, 14.915], [2.063, 1.444, 7.996], [1.829, 8.54, 11.884], [3.98, 1.221, 6.047], [5.26, 0.381, 6.618], [0.76, 6.857, 7.691], [5.217, 0.581, 8.219], [10.128, 4.132, 6.129], [8.543, 2.496, 7.352], [6.962, 6.324, 8.171], [1.515, 7.2, 6.285], [6.756, 0.891, 6.213], [4.861, 9.972, 9.327], [1.469, 4.863, 11.37], [9.73, 2.723, 10.681], [4.427, 0.077, 12.338], [9.312, 0.175, 6.051], [1.247, 2.425, 13.721], [8.33, 6.365, 14.079], [0.57, 3.624, 10.951], [3.102, 7.544, 6.499], [0.401, 0.044, 12.706], [3.872, 7.728, 15.356], [2.871, 0.494, 12.634], [6.254, 9.333, 9.876], [10.433, 1.464, 13.357], [1.584, 0.087, 10.268], [10.24, 1.688, 9.501], [6.539, 5.444, 9.496], [2.646, 3.014, 14.344], [1.259, 4.335, 6.089], [4.125, 8.691, 8.634], [1.441, 5.842, 10.032], [7.865, 5.227, 7.306], [2.407, 1.551, 6.366], [6.654, 4.692, 14.596], [0.979, 5.508, 14.43], [0.943, 5.465, 8.512], [9.067, 4.085, 7.384], [7.821, 9.16, 9.397], [3.978, 3.126, 13.385], [0.387, 9.993, 7.915], [6.753, 5.988, 13.526], [6.182, 7.461, 14.092], [1.448, 0.438, 5.67], [5.623, 0.988, 12.695], [2.329, 4.602, 14.674], [7.754, 7.709, 8.604], [9.489, 2.102, 12.172], [8.077, 10.421, 8.37], [7.019, 4.557, 10.797], [4.479, 4.228, 12.303], [0.643, 8.482, 5.732], [5.111, 9.277, 6.294], [0.287, 9.986, 6.292], [4.492, 8.036, 7.177], [2.027, 2.975, 5.632], [0.948, 0.635, 8.916], [1.867, 4.512, 7.592], [9.55, 1.231, 14.649], [8.453, 9.674, 23.086], [2.54, 9.719, 17.013], [4.572, 9.668, 24.572], [8.139, 3.359, 16.477], [2.209, 2.656, 19.52], [8.927, 1.032, 18.661], [3.562, 4.297, 19.004], [4.968, 4.409, 20.404], [6.013, 6.422, 20.347], [7.64, 6.038, 19.111], [0.618, 0.913, 24.182], [2.22, 6.106, 19.218], [7.338, 0.926, 22.802], [6.189, 4.545, 18.76], [1.124, 1.044, 18.86], [5.869, 0.92, 24.196], [8.329, 5.197, 15.752], [3.21, 6.158, 23.091], [3.409, 9.707, 20.942], [1.763, 9.66, 24.61], [8.907, 4.498, 18.87], [4.572, 6.162, 24.573], [8.672, 7.786, 18.978], [1.764, 6.158, 24.61], [2.569, 6.039, 17.203], [7.017, 6.174, 24.624], [1.767, 2.659, 24.609], [0.692, 9.598, 20.426], [4.622, 4.418, 22.608], [0.62, 7.911, 24.187], [4.618, 0.916, 22.61], [0.619, 4.411, 24.186], [4.89, 0.851, 20.521], [0.673, 6.267, 20.513], [4.575, 2.67, 24.565], [8.691, 6.085, 20.976], [4.795, 8.002, 20.528], [9.937, 7.983, 20.472], [3.487, 6.123, 20.915], [2.203, 9.67, 19.106], [5.949, 2.518, 20.348], [10.093, 4.369, 20.5], [9.865, 0.925, 22.599], [5.861, 9.655, 19.98], [9.869, 7.919, 22.603], [4.622, 7.91, 22.614], [9.822, 9.674, 24.557], [5.869, 4.42, 24.198], [8.455, 6.174, 23.091], [7.411, 6.339, 17.073], [7.34, 7.922, 22.806], [7.018, 2.672, 24.618], [7.015, 9.672, 24.615], [1.08, 4.265, 18.953], [2.163, 7.774, 16.458], [8.768, 9.717, 20.999], [2.091, 0.911, 22.794], [9.824, 6.169, 24.564], [8.743, 2.674, 20.897], [8.453, 2.675, 23.087], [3.208, 9.662, 23.093], [3.591, 7.929, 18.971], [9.945, 0.905, 20.401], [1.153, 7.919, 18.399], [9.867, 4.422, 22.602], [2.096, 7.909, 22.801], [7.34, 4.427, 22.807], [2.092, 4.41, 22.796], [3.523, 2.639, 21.02], [9.826, 2.67, 24.559], [5.871, 7.918, 24.2], [3.208, 2.662, 23.088], [6.108, 1.402, 17.338], [5.013, 5.623, 12.92], [0.752, 2.613, 20.862], [7.441, 2.684, 18.622], [3.887, 7.365, 11.148], [7.448, 9.592, 17.738], [9.721, 7.996, 12.55], [4.531, 9.082, 13.066], [7.028, 1.872, 14.51], [10.298, 4.764, 15.234], [4.76, 5.027, 16.556], [3.647, 0.962, 18.912], [3.097, 2.297, 15.709], [0.019, 2.408, 16.727], [7.35, 5.637, 11.964], [5.525, 9.765, 15.474], [4.212, 0.671, 16.706]]}, "structure_after_r2SCAN": {"cell_angstrom": [10.5, 10.5, 30.0], "elements": "Si O O O O Si O Si O O O O O O O O Si O O O O Si Si O Si Si Si Si O O O O O O O O O Si O O O Si Si O O O Si O Si Si Si Si O O Si O O O O O O O Si Si O O Si Si O Si O O Hf O O O Hf O O Hf O Hf Hf Hf O O O Hf Hf Hf O O O O O O O O O O O Hf O Hf Hf O O O Hf Hf O Hf O Hf O O O O O Hf Hf O O O O O Hf O O O O Hf Hf O Hf O O O O O O O Hf Hf O O O Gd Ba Ba Ba O Ba O Ba O O Ba O O Gd", "tags": "11111001100110100000000001110111011111111100100110011011011010110000000121211111112121121212121212212222112111111121222221222111221221112222122211111111111111111", "positions_angstrom": [[1.789, 10.017, 11.766], [5.696, 3.571, 11.136], [8.842, 9.096, 10.588], [3.119, 4.503, 11.386], [4.142, 10.263, 10.699], [8.188, 0.898, 7.025], [1.486, 5.811, 5.376], [5.209, 8.33, 14.394], [0.934, 5.476, 12.651], [5.612, 6.841, 7.372], [10.018, 4.666, 8.635], [8.312, 3.44, 10.332], [1.215, 6.971, 14.78], [2.063, 1.444, 7.996], [1.907, 8.436, 11.708], [3.98, 1.221, 6.047], [5.26, 0.381, 6.618], [0.76, 6.857, 7.691], [5.217, 0.581, 8.219], [10.128, 4.132, 6.129], [8.543, 2.496, 7.352], [6.962, 6.324, 8.171], [1.515, 7.2, 6.285], [6.756, 0.891, 6.213], [4.861, 9.972, 9.327], [1.513, 4.773, 11.306], [9.743, 2.652, 10.638], [4.472, -0.036, 12.324], [9.312, 0.175, 6.051], [1.284, 2.299, 13.604], [8.472, 6.199, 13.947], [0.585, 3.556, 10.878], [3.102, 7.544, 6.499], [0.439, -0.098, 12.606], [4.088, 7.494, 15.222], [2.91, 0.322, 12.676], [6.256, 9.324, 9.859], [10.485, 1.314, 13.267], [1.635, 0.124, 10.252], [10.228, 1.646, 9.44], [6.527, 5.399, 9.451], [2.702, 2.878, 14.198], [1.259, 4.335, 6.089], [4.125, 8.691, 8.634], [1.469, 5.805, 10.011], [7.865, 5.227, 7.306], [2.407, 1.551, 6.366], [6.793, 4.524, 14.444], [1.103, 5.415, 14.338], [0.943, 5.465, 8.512], [9.067, 4.085, 7.384], [7.829, 9.163, 9.401], [4.003, 2.934, 13.201], [0.387, 9.993, 7.915], [6.896, 5.813, 13.392], [6.332, 7.32, 13.812], [1.448, 0.438, 5.67], [5.669, 0.871, 12.672], [2.444, 4.482, 14.476], [7.754, 7.709, 8.604], [9.527, 2.006, 12.117], [8.077, 10.421, 8.37], [7.032, 4.424, 10.683], [4.523, 4.072, 12.175], [0.643, 8.482, 5.732], [5.111, 9.277, 6.294], [0.287, 9.986, 6.292], [4.492, 8.036, 7.177], [2.027, 2.975, 5.632], [0.948, 0.635, 8.916], [1.867, 4.512, 7.592], [9.646, 1.023, 14.574], [8.618, 9.472, 22.79], [2.662, 9.548, 16.792], [4.737, 9.465, 24.276], [8.296, 3.185, 16.262], [2.366, 2.452, 19.275], [9.123, 0.806, 18.4], [3.717, 4.081, 18.759], [5.115, 4.209, 20.148], [6.158, 6.268, 20.075], [7.793, 5.862, 18.886], [0.783, 0.71, 23.887], [2.355, 5.879, 18.972], [7.502, 0.723, 22.507], [6.354, 4.36, 18.553], [1.289, 0.833, 18.631], [6.034, 0.718, 23.901], [8.461, 5.03, 15.618], [3.375, 5.956, 22.796], [3.566, 9.496, 20.652], [1.928, 9.458, 24.315], [9.078, 4.346, 18.587], [4.737, 5.96, 24.278], [8.874, 7.567, 18.69], [1.929, 5.955, 24.315], [2.675, 5.806, 16.97], [7.182, 5.972, 24.329], [1.932, 2.457, 24.314], [0.857, 9.4, 20.178], [4.787, 4.216, 22.313], [0.785, 7.709, 23.892], [4.783, 0.713, 22.315], [0.784, 4.208, 23.891], [5.04, 0.654, 20.258], [0.819, 6.053, 20.25], [4.74, 2.468, 24.27], [8.845, 5.888, 20.701], [4.925, 7.811, 20.232], [10.115, 7.783, 20.195], [3.64, 5.943, 20.623], [2.356, 9.489, 18.871], [6.078, 2.318, 20.099], [10.247, 4.173, 20.224], [10.03, 0.722, 22.303], [5.993, 9.465, 19.695], [10.034, 7.717, 22.308], [4.787, 7.708, 22.318], [9.987, 9.472, 24.261], [6.034, 4.218, 23.903], [8.62, 5.972, 22.796], [7.479, 6.186, 16.865], [7.505, 7.72, 22.51], [7.183, 2.469, 24.323], [7.18, 9.469, 24.32], [1.238, 4.059, 18.709], [2.374, 7.598, 16.318], [8.937, 9.509, 20.704], [2.256, 0.708, 22.499], [9.988, 5.966, 24.269], [8.902, 2.481, 20.598], [8.618, 2.472, 22.792], [3.373, 9.459, 22.798], [3.77, 7.73, 18.627], [10.123, 0.687, 20.135], [1.326, 7.721, 18.205], [10.032, 4.22, 22.307], [2.261, 7.707, 22.506], [7.505, 4.225, 22.512], [2.257, 4.208, 22.501], [3.679, 2.428, 20.748], [9.99, 2.468, 24.263], [6.036, 7.715, 23.905], [3.373, 2.46, 22.793], [6.259, 1.251, 17.086], [5.098, 5.438, 12.806], [0.906, 2.419, 20.594], [7.623, 2.482, 18.424], [3.984, 7.233, 11.087], [7.618, 9.382, 17.501], [9.821, 7.845, 12.438], [4.61, 8.936, 12.962], [7.16, 1.699, 14.457], [10.443, 4.68, 15.166], [4.902, 4.826, 16.377], [3.795, 0.768, 18.66], [3.149, 2.185, 15.573], [0.187, 2.27, 16.571], [7.446, 5.468, 11.842], [5.73, 9.554, 15.311], [4.339, 0.511, 16.459]]}, "run_times": ["melt and quench of 2 cells with the learned potential PET-MAD, 64 runs (161 atoms): 1,948 to 7,378 s each on 4 vCPUs (AMD EPYC, Intel Xeon).", "r²SCAN relaxation in VASP, 126 runs (161 atoms): 1,208 to 7,001 s each on 16 vCPUs (AMD EPYC, Intel Xeon).", "HSE06 single point in VASP, 4 runs (161 atoms): 1,937 to 2,268 s each on 16 vCPUs (AMD EPYC)."]}